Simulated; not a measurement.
{"formula": "Ir2Zn2B", "space_group": "P4/mbm", "property": "relaxed structure and formation energy", "method": {"name": "r²SCAN", "program": "our DFT code", "known_error": "On alloys and other crystals with few anions or none in our tests, it missed measured formation enthalpies by 0.05 eV per atom and volumes by 1.5% on average. Its competing phases and elements may have used any of our builds. Put on one zero, their energies agreed within 0.13 meV per atom in nine of ten, but about one magnetic run in fifty ended in another state."}, "notes": ["A learned potential took the relaxation's first steps, and DFT finished it. No distortion of lower symmetry was looked for, except any that an order of spins or orbitals brings, so the crystal may be unstable against one.", "The values with spin–orbit coupling rest on a further run, with no atom moved. All the others leave it out. In our tests on six compounds, our DFT code and VASP differed by 0.01 eV per atom on average in the coupling's effect on the formation energy.", "The hull is built from a list of measured and predicted phases of these elements, in the same method. Most of those were relaxed by a learned potential and then loosely by DFT, which in a few left the potential's cell as it was.", "In our tests the cohesive energies of 22 transition metals missed by 0.4 eV per atom on average, and a compound carries its elements' errors in proportion.", "The states at the Fermi level are averaged over about 0.1 eV.", "The formation energy is relative to fcc Ir, hcp Zn and α-rhombohedral B."], "structure": {"cell": {"a": 5.674, "c": 4.132}, "sites": [["Ir", "4g", 0.1644, 0.6644, 0], ["Zn", "4h", 0.3455, 0.8455, 0.5], ["B", "2a", 0, 0, 0]], "relaxed_in": "r²SCAN", "before_relaxation": {"source": "a calculated one from the Alexandria database", "space_group": "P4/mbm", "cell": {"a": 5.714, "c": 4.195}, "sites": [["Ir", "4g", 0.1647, 0.6647, 0], ["Zn", "4h", 0.3445, 0.8445, 0.5], ["B", "2a", 0, 0, 0]]}}, "values": {"formation_energy_eV_per_atom": -0.313, "energy_above_hull_meV_per_atom": 22, "cohesive_energy_eV_per_atom": 4.99, "band_gap_eV": 0.0, "states_at_fermi_level_per_eV_per_atom": 0.39, "unenhanced_sommerfeld_coefficient_mJ_per_K2_per_mol_of_atoms": 0.92, "density_g_per_cm3": 13.13, "volume_Å3_per_atom": 13.3, "magnetic_order": "none", "formation_energy_with_spin_orbit_eV_per_atom": -0.295, "band_gap_with_spin_orbit_eV": 0.0, "states_at_fermi_level_with_spin_orbit_per_eV_per_atom": 0.38, "dimensions_of_bonding": 3, "is_polar": false, "nearest_neighbours_Å": {"Ir–B": 2.12, "Zn–Zn": 2.48}, "neighbours": {"Ir": "2 B at 2.12 Å (142° apart), 6 Zn (2 at 2.53 and 4 at 2.75 Å) and 5 Ir (1 at 2.64 and 4 at 3.00 Å)", "Zn": "5 Zn (1 at 2.48 and 4 at 3.04 Å), 6 Ir (2 at 2.53 and 4 at 2.75 Å) and 4 B at 2.98 Å", "B": "4 Ir at 2.12 Å [BIr₄ square]"}, "lowest_mixture_of_other_formulas": [{"formula": "Ir7Zn5B3", "space_group": "Pmma", "share_of_atoms": 0.409, "formation_energy_eV_per_atom": -0.318, "structure_is_from": "the Materials Project"}, {"formula": "Ir4Zn9", "space_group": "I4/mmm", "share_of_atoms": 0.295, "formation_energy_eV_per_atom": -0.305, "structure_is_from": "our own calculations"}, {"formula": "Ir2ZnB2", "space_group": "I4/mmm", "share_of_atoms": 0.295, "formation_energy_eV_per_atom": -0.353, "structure_is_from": "the Materials Project"}], "energy_above_that_mixture_meV_per_atom": 12}, "measured": ["Measured on Zn2BIr2 (Cmcm): volume 12.73 Å³/atom (diffraction)."], "notes_on_the_results": {"notes": ["The crystal lies 22 meV per atom above another structure of this formula, a measured one (COD 1511194) in space group Cmcm. That structure has a formation energy of −0.334 eV per atom and 12.6 Å³ per atom, and is listed with 30 atoms in its primitive cell. On its own mesh of k-points, that structure's gap is zero in r²SCAN.", "No lower state came from starting with parallel spins."]}, "run_times": {"relaxation_and_ground_state": ["The learned potential PET-MAD, first guess at the structure, which DFT may not use (10 atoms): 8 s on 4 vCPUs (AMD EPYC).", "Our DFT code, r²SCAN single point, 5 runs (10 atoms): from 16 s (216 k-points, light settings) to 30 s (216 k-points, spin-polarised, light settings) on 4 vCPUs (Intel Xeon), summing to 1.7 min.", "Our DFT code, r²SCAN relaxation (10 atoms, 300 k-points, 5 steps): 34 s on 4 vCPUs (Intel Xeon).", "Our DFT code, r²SCAN single point with band energies (10 atoms, 320 k-points, bands at 163 k-points): 14 s on 16 vCPUs (Intel Xeon).", "Our DFT code, r²SCAN single point with density of states (10 atoms, 175 k-points, 1,400-point k-mesh for the density of states): 14 s on 4 vCPUs (Intel Xeon).", "Our DFT code, r²SCAN+SOC single point with density of states (10 atoms, 175 k-points, 1,400-point k-mesh for the density of states): 27 s on 16 vCPUs (Intel Xeon).", "Together these used 22 vCPU-minutes."]}}